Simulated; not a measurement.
{"series": "A molecule breaks one of its bonds on a bare surface (the etchant: HBr)", "what_changes": "the surface and its site", "about": "These values are gathered from the members' own records, and the series may have further members that aren't given here. A pair of members is compared in the methods that have both. The methods disagree on it if two put it in opposite orders, each by more than any stated margin, and it's otherwise too close to tell if one is within that margin. Signs are counted likewise. A percentage is null where the mean size is within the margin. Agreement between methods doesn't show that they're right.", "quantities": [{"quantity": "the barrier from the lowest earlier minimum on the surface to the saddle, in eV", "methods_and_checks": [{"for": ["bare Ag(111)", "bare Al(111)", "bare Au(111)", "bare C54-TiSi₂(001)", "bare CoSi₂(111), ending in a Si–Co–Si trilayer", "bare Cu(100)", "bare Cu(110)", "bare Cu(111)", "bare Ir(111)", "bare Mo(110)", "bare Nb(110)", "bare NiAl(110)", "bare NiSi(010), in the setting Pnma, whose b is the shortest axis", "bare Pt(111)", "bare Re(0001)", "bare Rh(111)", "bare Ru(0001)", "bare Ru(10-10)", "bare RuAl(110)", "bare Ta(110)", "bare TaC(100)", "bare TiC(100)", "bare TiN(111), ending in Ti", "bare W(110)", "bare WC(0001), ending in W", "bare θ-TaN(0001), ending in Ta"], "about": "Plane-wave PAW DFT on slabs in the DFT code, with no zero-point terms. A learned potential proposed the structures, r²SCAN+rVV10 converged them, and any other method is a single point on those. This sort of step hasn't been checked against measurements. Where 17 saddles from the same search were set against experiments, mostly for small molecules on silicon and metals, r²SCAN+rVV10's energy from the gas was off by 0.38 eV on average (70% of their mean size), and too low in 16. In a related check of 14 measured bonds of H, O, Cl and I atoms to metals, r²SCAN+rVV10 overbound by a mean 12% (28% in the four with a halogen), where RPBE erred by 5%. RPBE has no dispersion term, so can put a state that dispersion binds, as it does a large adsorbed molecule, far too high. The methods' agreement is therefore also counted without it."}, {"for": ["bare Co(0001)", "bare Ni(100)", "bare Ni(111)", "bare Pd(111)", "bare Ti(0001)"], "about": "Plane-wave PAW DFT on slabs in the DFT code, with no zero-point terms. A learned potential proposed the structures, r²SCAN+rVV10 converged them, and any other method is a single point on those. This sort of step hasn't been checked against measurements. Where 17 saddles from the same search were set against experiments, mostly for small molecules on silicon and metals, r²SCAN+rVV10's energy from the gas was off by 0.38 eV on average (70% of their mean size), and too low in 16. In a related check of 14 measured bonds of H, O, Cl and I atoms to metals, r²SCAN+rVV10 overbound by a mean 12% (28% in the four with a halogen), where RPBE erred by 5%. The methods' agreement is therefore also counted without them."}], "members": [{"member": "bare Ag(111)", "r²SCAN+rVV10": 0.16, "rev-vdW-DF2": 0.22, "RPBE": 0.39}, {"member": "bare Al(111)", "r²SCAN+rVV10": 0.11, "rev-vdW-DF2": 0.09, "RPBE": 0.23}, {"member": "bare Au(111)", "note": "Its own record lists a doubt.", "r²SCAN+rVV10": 0.21, "rev-vdW-DF2": 0.26, "RPBE": 0.51}, {"member": "bare C54-TiSi₂(001)", "note": "A path with no barrier was found."}, {"member": "bare Co(0001)", "note": "A path with no barrier was found."}, {"member": "bare CoSi₂(111), ending in a Si–Co–Si trilayer", "r²SCAN+rVV10": 0.09, "rev-vdW-DF2": 0.12, "RPBE": 0.28}, {"member": "bare Cu(100)", "note": "A path with no barrier was found."}, {"member": "bare Cu(110)", "note": "A path with no barrier was found."}, {"member": "bare Cu(111)", "note": "Only a part of the step has a saddle."}, {"member": "bare Ir(111)", "note": "A path with no barrier was found."}, {"member": "bare Mo(110)", "note": "A path with no barrier was found."}, {"member": "bare Nb(110)", "note": "A path with no barrier was found."}, {"member": "bare Ni(100)", "note": "A path with no barrier was found."}, {"member": "bare Ni(111)", "note": "A path with no barrier was found."}, {"member": "bare NiAl(110)", "r²SCAN+rVV10": 0.05, "rev-vdW-DF2": 0.04, "RPBE": 0.13}, {"member": "bare NiSi(010), in the setting Pnma, whose b is the shortest axis", "note": "A path with no barrier was found."}, {"member": "bare Pd(111)", "note": "A path with no barrier was found."}, {"member": "bare Pt(111)", "note": "A path with no barrier was found."}, {"member": "bare Re(0001)", "note": "A path with no barrier was found."}, {"member": "bare Rh(111)", "note": "A path with no barrier was found."}, {"member": "bare Ru(0001)", "note": "A path with no barrier was found."}, {"member": "bare Ru(10-10)", "note": "A path with no barrier was found."}, {"member": "bare RuAl(110)", "note": "A path with no barrier was found."}, {"member": "bare Ta(110)", "note": "A path with no barrier was found."}, {"member": "bare TaC(100)", "note": "A path with no barrier was found."}, {"member": "bare Ti(0001)", "note": "A path with no barrier was found."}, {"member": "bare TiC(100)", "note": "A path with no barrier was found."}, {"member": "bare TiN(111), ending in Ti", "note": "A path with no barrier was found."}, {"member": "bare W(110)", "note": "A path with no barrier was found."}, {"member": "bare WC(0001), ending in W", "note": "A path with no barrier was found."}, {"member": "bare θ-TaN(0001), ending in Ta", "note": "A path with no barrier was found."}], "agreement": {"margin": 0.03, "all methods but RPBE": {"on_each_member's_sign": {"agree": 5, "disagree": 0}, "on_each_pair's_order": {"agree": 9, "disagree": 0, "too_close_to_tell": 1}}, "all methods": {"on_each_member's_sign": {"agree": 5, "disagree": 0}, "on_each_pair's_order": {"agree": 9, "disagree": 0, "too_close_to_tell": 1}}, "rev-vdW-DF2 against r²SCAN+rVV10": {"on_each_member's_sign": {"agree": 5, "disagree": 0}, "on_each_pair's_order": {"agree": 9, "disagree": 0, "too_close_to_tell": 1}, "mean_difference": 0.022, "mean_absolute_difference_as_percent_of_the_mean_size": 27.4, "mean_absolute_difference_in_changes_between_members_as_percent_of_their_mean_size": 56.4}, "RPBE against r²SCAN+rVV10": {"on_each_member's_sign": {"agree": 5, "disagree": 0}, "on_each_pair's_order": {"agree": 9, "disagree": 0, "too_close_to_tell": 1}, "mean_difference": 0.184, "mean_absolute_difference_as_percent_of_the_mean_size": 148.4, "mean_absolute_difference_in_changes_between_members_as_percent_of_their_mean_size": 141.0}}}, {"quantity": "the largest rise on the whole way from the reactants to the products, any desorption included, in eV", "methods_and_checks": [{"for": ["bare Ag(111)", "bare Al(111)", "bare Au(111)", "bare C54-TiSi₂(001)", "bare CoSi₂(111), ending in a Si–Co–Si trilayer", "bare Cu(100)", "bare Cu(110)", "bare Cu(111)", "bare Ir(111)", "bare Mo(110)", "bare Nb(110)", "bare NiAl(110)", "bare NiSi(010), in the setting Pnma, whose b is the shortest axis", "bare Pt(111)", "bare Re(0001)", "bare Rh(111)", "bare Ru(0001)", "bare Ru(10-10)", "bare RuAl(110)", "bare Ta(110)", "bare TaC(100)", "bare TiC(100)", "bare TiN(111), ending in Ti", "bare W(110)", "bare WC(0001), ending in W", "bare θ-TaN(0001), ending in Ta"], "about": "Plane-wave PAW DFT on slabs in the DFT code, with no zero-point terms. A learned potential proposed the structures, r²SCAN+rVV10 converged them, and any other method is a single point on those. This sort of step hasn't been checked against measurements. Where 17 saddles from the same search were set against experiments, mostly for small molecules on silicon and metals, r²SCAN+rVV10's energy from the gas was off by 0.38 eV on average (70% of their mean size), and too low in 16. In a related check of 14 measured bonds of H, O, Cl and I atoms to metals, r²SCAN+rVV10 overbound by a mean 12% (28% in the four with a halogen), where RPBE erred by 5%. RPBE has no dispersion term, so can put a state that dispersion binds, as it does a large adsorbed molecule, far too high. The methods' agreement is therefore also counted without it."}, {"for": ["bare Co(0001)", "bare Ni(100)", "bare Ni(111)", "bare Pd(111)", "bare Ti(0001)"], "about": "Plane-wave PAW DFT on slabs in the DFT code, with no zero-point terms. A learned potential proposed the structures, r²SCAN+rVV10 converged them, and any other method is a single point on those. This sort of step hasn't been checked against measurements. Where 17 saddles from the same search were set against experiments, mostly for small molecules on silicon and metals, r²SCAN+rVV10's energy from the gas was off by 0.38 eV on average (70% of their mean size), and too low in 16. In a related check of 14 measured bonds of H, O, Cl and I atoms to metals, r²SCAN+rVV10 overbound by a mean 12% (28% in the four with a halogen), where RPBE erred by 5%. The methods' agreement is therefore also counted without them."}], "members": [{"member": "bare Ag(111)", "r²SCAN+rVV10": 0.16, "rev-vdW-DF2": 0.22, "RPBE": 0.52}, {"member": "bare Al(111)", "r²SCAN+rVV10": 0.11, "rev-vdW-DF2": 0.09, "RPBE": 0.23}, {"member": "bare Au(111)", "note": "Its own record lists a doubt.", "r²SCAN+rVV10": 0.21, "rev-vdW-DF2": 0.26, "RPBE": 0.65}, {"member": "bare C54-TiSi₂(001)", "note": "No saddle was found. Its own record lists a doubt.", "r²SCAN+rVV10": 0.0}, {"member": "bare Co(0001)", "note": "No saddle was found.", "r²SCAN+rVV10": 0.0}, {"member": "bare CoSi₂(111), ending in a Si–Co–Si trilayer", "r²SCAN+rVV10": 0.09, "rev-vdW-DF2": 0.12, "RPBE": 0.28}, {"member": "bare Cu(100)", "note": "No saddle was found.", "r²SCAN+rVV10": 0.0}, {"member": "bare Cu(110)", "note": "No saddle was found.", "r²SCAN+rVV10": 0.0}, {"member": "bare Cu(111)", "note": "Only a part of the step has a saddle."}, {"member": "bare Ir(111)", "note": "No saddle was found.", "r²SCAN+rVV10": 0.0}, {"member": "bare Mo(110)", "note": "No saddle was found.", "r²SCAN+rVV10": 0.0}, {"member": "bare Nb(110)", "note": "No saddle was found.", "r²SCAN+rVV10": 0.0}, {"member": "bare Ni(100)", "note": "No saddle was found.", "r²SCAN+rVV10": 0.0}, {"member": "bare Ni(111)", "note": "No saddle was found.", "r²SCAN+rVV10": 0.0}, {"member": "bare NiAl(110)", "r²SCAN+rVV10": 0.05, "rev-vdW-DF2": 0.04, "RPBE": 0.13}, {"member": "bare NiSi(010), in the setting Pnma, whose b is the shortest axis", "note": "A path with no barrier was found. The rise from the adsorbed complex is unknown."}, {"member": "bare Pd(111)", "note": "No saddle was found. Its own record lists a doubt.", "r²SCAN+rVV10": 0.0}, {"member": "bare Pt(111)", "note": "No saddle was found. Its own record lists a doubt.", "r²SCAN+rVV10": 0.0}, {"member": "bare Re(0001)", "note": "No saddle was found.", "r²SCAN+rVV10": 0.0}, {"member": "bare Rh(111)", "note": "No saddle was found. Its own record lists a doubt.", "r²SCAN+rVV10": 0.0}, {"member": "bare Ru(0001)", "note": "No saddle was found.", "r²SCAN+rVV10": 0.0}, {"member": "bare Ru(10-10)", "note": "No saddle was found. Its own record lists a doubt.", "r²SCAN+rVV10": 0.0}, {"member": "bare RuAl(110)", "note": "No saddle was found. Its own record lists a doubt.", "r²SCAN+rVV10": 0.0}, {"member": "bare Ta(110)", "note": "No saddle was found.", "r²SCAN+rVV10": 0.0}, {"member": "bare TaC(100)", "note": "No saddle was found. Its own record lists a doubt.", "r²SCAN+rVV10": 0.0}, {"member": "bare Ti(0001)", "note": "No saddle was found. Its own record lists a doubt.", "r²SCAN+rVV10": 0.0}, {"member": "bare TiC(100)", "note": "No saddle was found.", "r²SCAN+rVV10": 0.0}, {"member": "bare TiN(111), ending in Ti", "note": "No saddle was found. Its own record lists a doubt.", "r²SCAN+rVV10": 0.0}, {"member": "bare W(110)", "note": "A path with no barrier was found. The rise from the adsorbed complex is unknown."}, {"member": "bare WC(0001), ending in W", "note": "No saddle was found.", "r²SCAN+rVV10": 0.0}, {"member": "bare θ-TaN(0001), ending in Ta", "note": "No saddle was found. Its own record lists a doubt.", "r²SCAN+rVV10": 0.0}], "agreement": {"margin": 0.03, "all methods but RPBE": {"on_each_member's_sign": {"agree": 5, "disagree": 0}, "on_each_pair's_order": {"agree": 9, "disagree": 0, "too_close_to_tell": 1}}, "all methods": {"on_each_member's_sign": {"agree": 5, "disagree": 0}, "on_each_pair's_order": {"agree": 9, "disagree": 0, "too_close_to_tell": 1}}, "rev-vdW-DF2 against r²SCAN+rVV10": {"on_each_member's_sign": {"agree": 5, "disagree": 0}, "on_each_pair's_order": {"agree": 9, "disagree": 0, "too_close_to_tell": 1}, "mean_difference": 0.022, "mean_absolute_difference_as_percent_of_the_mean_size": 27.4, "mean_absolute_difference_in_changes_between_members_as_percent_of_their_mean_size": 56.4}, "RPBE against r²SCAN+rVV10": {"on_each_member's_sign": {"agree": 5, "disagree": 0}, "on_each_pair's_order": {"agree": 9, "disagree": 0, "too_close_to_tell": 1}, "mean_difference": 0.238, "mean_absolute_difference_as_percent_of_the_mean_size": 191.9, "mean_absolute_difference_in_changes_between_members_as_percent_of_their_mean_size": 246.2}}}, {"quantity": "the saddle's energy from the gas, in eV", "methods_and_checks": [{"for": ["bare Ag(111)", "bare Al(111)", "bare Au(111)", "bare C54-TiSi₂(001)", "bare CoSi₂(111), ending in a Si–Co–Si trilayer", "bare Cu(100)", "bare Cu(110)", "bare Cu(111)", "bare Ir(111)", "bare Mo(110)", "bare Nb(110)", "bare NiAl(110)", "bare NiSi(010), in the setting Pnma, whose b is the shortest axis", "bare Pt(111)", "bare Re(0001)", "bare Rh(111)", "bare Ru(0001)", "bare Ru(10-10)", "bare RuAl(110)", "bare Ta(110)", "bare TaC(100)", "bare TiC(100)", "bare TiN(111), ending in Ti", "bare W(110)", "bare WC(0001), ending in W", "bare θ-TaN(0001), ending in Ta"], "about": "Plane-wave PAW DFT on slabs in the DFT code, with no zero-point terms. A learned potential proposed the structures, r²SCAN+rVV10 converged them, and any other method is a single point on those. This sort of step hasn't been checked against measurements. Where 17 saddles from the same search were set against experiments, mostly for small molecules on silicon and metals, r²SCAN+rVV10's energy from the gas was off by 0.38 eV on average (70% of their mean size), and too low in 16. In a related check of 14 measured bonds of H, O, Cl and I atoms to metals, r²SCAN+rVV10 overbound by a mean 12% (28% in the four with a halogen), where RPBE erred by 5%. RPBE has no dispersion term, so can put a state that dispersion binds, as it does a large adsorbed molecule, far too high. The methods' agreement is therefore also counted without it."}, {"for": ["bare Co(0001)", "bare Ni(100)", "bare Ni(111)", "bare Pd(111)", "bare Ti(0001)"], "about": "Plane-wave PAW DFT on slabs in the DFT code, with no zero-point terms. A learned potential proposed the structures, r²SCAN+rVV10 converged them, and any other method is a single point on those. This sort of step hasn't been checked against measurements. Where 17 saddles from the same search were set against experiments, mostly for small molecules on silicon and metals, r²SCAN+rVV10's energy from the gas was off by 0.38 eV on average (70% of their mean size), and too low in 16. In a related check of 14 measured bonds of H, O, Cl and I atoms to metals, r²SCAN+rVV10 overbound by a mean 12% (28% in the four with a halogen), where RPBE erred by 5%. The methods' agreement is therefore also counted without them."}], "members": [{"member": "bare Ag(111)", "r²SCAN+rVV10": -0.13, "rev-vdW-DF2": 0.01, "RPBE": 0.52}, {"member": "bare Al(111)", "r²SCAN+rVV10": -0.11, "rev-vdW-DF2": -0.14, "RPBE": 0.22}, {"member": "bare Au(111)", "note": "Its own record lists a doubt.", "r²SCAN+rVV10": -0.11, "rev-vdW-DF2": 0.02, "RPBE": 0.65}, {"member": "bare C54-TiSi₂(001)", "note": "A path with no barrier was found."}, {"member": "bare Co(0001)", "note": "A path with no barrier was found."}, {"member": "bare CoSi₂(111), ending in a Si–Co–Si trilayer", "r²SCAN+rVV10": -0.15, "rev-vdW-DF2": -0.11, "RPBE": 0.3}, {"member": "bare Cu(100)", "note": "A path with no barrier was found."}, {"member": "bare Cu(110)", "note": "A path with no barrier was found."}, {"member": "bare Cu(111)", "note": "Only a part of the step has a saddle."}, {"member": "bare Ir(111)", "note": "A path with no barrier was found."}, {"member": "bare Mo(110)", "note": "A path with no barrier was found."}, {"member": "bare Nb(110)", "note": "A path with no barrier was found."}, {"member": "bare Ni(100)", "note": "A path with no barrier was found."}, {"member": "bare Ni(111)", "note": "A path with no barrier was found."}, {"member": "bare NiAl(110)", "r²SCAN+rVV10": -0.24, "rev-vdW-DF2": -0.24, "RPBE": 0.14}, {"member": "bare NiSi(010), in the setting Pnma, whose b is the shortest axis", "note": "A path with no barrier was found."}, {"member": "bare Pd(111)", "note": "A path with no barrier was found."}, {"member": "bare Pt(111)", "note": "A path with no barrier was found."}, {"member": "bare Re(0001)", "note": "A path with no barrier was found."}, {"member": "bare Rh(111)", "note": "A path with no barrier was found."}, {"member": "bare Ru(0001)", "note": "A path with no barrier was found."}, {"member": "bare Ru(10-10)", "note": "A path with no barrier was found."}, {"member": "bare RuAl(110)", "note": "A path with no barrier was found."}, {"member": "bare Ta(110)", "note": "A path with no barrier was found."}, {"member": "bare TaC(100)", "note": "A path with no barrier was found."}, {"member": "bare Ti(0001)", "note": "A path with no barrier was found."}, {"member": "bare TiC(100)", "note": "A path with no barrier was found."}, {"member": "bare TiN(111), ending in Ti", "note": "A path with no barrier was found."}, {"member": "bare W(110)", "note": "A path with no barrier was found."}, {"member": "bare WC(0001), ending in W", "note": "A path with no barrier was found."}, {"member": "bare θ-TaN(0001), ending in Ta", "note": "A path with no barrier was found."}], "agreement": {"margin": 0.03, "all methods but RPBE": {"on_each_member's_sign": {"agree": 3, "disagree": 0, "too_close_to_tell": 2}, "on_each_pair's_order": {"agree": 5, "disagree": 0, "too_close_to_tell": 5}}, "all methods": {"on_each_member's_sign": {"agree": 0, "disagree": 5}, "on_each_pair's_order": {"agree": 5, "disagree": 1, "too_close_to_tell": 4}}, "rev-vdW-DF2 against r²SCAN+rVV10": {"on_each_member's_sign": {"agree": 3, "disagree": 0, "too_close_to_tell": 2}, "on_each_pair's_order": {"agree": 5, "disagree": 0, "too_close_to_tell": 5}, "mean_difference": 0.056, "mean_absolute_difference_as_percent_of_the_mean_size": 45.9, "mean_absolute_difference_in_changes_between_members_as_percent_of_their_mean_size": 156.7}, "RPBE against r²SCAN+rVV10": {"on_each_member's_sign": {"agree": 0, "disagree": 5}, "on_each_pair's_order": {"agree": 5, "disagree": 1, "too_close_to_tell": 4}, "mean_difference": 0.514, "mean_absolute_difference_as_percent_of_the_mean_size": 347.3, "mean_absolute_difference_in_changes_between_members_as_percent_of_their_mean_size": 376.7}}}, {"quantity": "the adsorption energy, in eV"}, {"quantity": "the reaction energy, in eV", "methods_and_checks": [{"for": ["bare Ag(111)", "bare Al(111)", "bare Au(111)", "bare C54-TiSi₂(001)", "bare CoSi₂(111), ending in a Si–Co–Si trilayer", "bare Cu(100)", "bare Cu(110)", "bare Cu(111)", "bare Ir(111)", "bare Mo(110)", "bare Nb(110)", "bare NiAl(110)", "bare NiSi(010), in the setting Pnma, whose b is the shortest axis", "bare Pt(111)", "bare Re(0001)", "bare Rh(111)", "bare Ru(0001)", "bare Ru(10-10)", "bare RuAl(110)", "bare Ta(110)", "bare TaC(100)", "bare TiC(100)", "bare TiN(111), ending in Ti", "bare W(110)", "bare WC(0001), ending in W", "bare θ-TaN(0001), ending in Ta"], "about": "Plane-wave PAW DFT on slabs in the DFT code, with no zero-point terms. A learned potential proposed the structures, r²SCAN+rVV10 converged them, and any other method is a single point on those. This sort of step hasn't been checked against measurements. Where 17 saddles from the same search were set against experiments, mostly for small molecules on silicon and metals, r²SCAN+rVV10's energy from the gas was off by 0.38 eV on average (70% of their mean size), and too low in 16. In a related check of 14 measured bonds of H, O, Cl and I atoms to metals, r²SCAN+rVV10 overbound by a mean 12% (28% in the four with a halogen), where RPBE erred by 5%. RPBE has no dispersion term, so can put a state that dispersion binds, as it does a large adsorbed molecule, far too high. The methods' agreement is therefore also counted without it. A member's note names its product. In a plain one just one of the gas's bonds has parted, no halogen has taken the site of one of the surface's anions, and no two of those have bonded. A product that has reacted further can lie far lower, and so doesn't compare with plain ones."}, {"for": ["bare Co(0001)", "bare Ni(100)", "bare Ni(111)", "bare Pd(111)", "bare Ti(0001)"], "about": "Plane-wave PAW DFT on slabs in the DFT code, with no zero-point terms. A learned potential proposed the structures, r²SCAN+rVV10 converged them, and any other method is a single point on those. This sort of step hasn't been checked against measurements. Where 17 saddles from the same search were set against experiments, mostly for small molecules on silicon and metals, r²SCAN+rVV10's energy from the gas was off by 0.38 eV on average (70% of their mean size), and too low in 16. In a related check of 14 measured bonds of H, O, Cl and I atoms to metals, r²SCAN+rVV10 overbound by a mean 12% (28% in the four with a halogen), where RPBE erred by 5%. The methods' agreement is therefore also counted without them. A member's note names its product. In a plain one just one of the gas's bonds has parted, no halogen has taken the site of one of the surface's anions, and no two of those have bonded. A product that has reacted further can lie far lower, and so doesn't compare with plain ones."}], "members": [{"member": "bare Ag(111)", "note": "Its path ends as Br (on 3 Ag) + H (on 3 Ag). It's to the lowest product found, which is at another bond or site than the path. The path's own is -1.28 eV in r²SCAN+rVV10. The lowest product found is another form of Br (on 3 Ag) + H (on 3 Ag).", "r²SCAN+rVV10": -1.34, "rev-vdW-DF2": -0.99, "RPBE": -0.41}, {"member": "bare Al(111)", "note": "Its path ends as Br (on 1 Al) + H (on 3 Al).", "r²SCAN+rVV10": -1.25, "rev-vdW-DF2": -1.22, "RPBE": -0.74}, {"member": "bare Au(111)", "note": "Its own record lists a doubt. Its path ends as Br (on 3 Au) + H (on 1 Au). It's to the lowest product found, which is at another bond or site than the path. The path's own is -0.54 eV in r²SCAN+rVV10. The lowest product found is Br (on 3 Au) + H (on 3 Au).", "r²SCAN+rVV10": -0.75, "rev-vdW-DF2": -0.45, "RPBE": 0.28}, {"member": "bare C54-TiSi₂(001)", "note": "Its own record lists a doubt. Its path ends as Br (on 1 Ti) + H (on 1 Si and 1 Ti). It's to the lowest product found, which is at another bond or site than the path. The path's own is -2.23 eV in r²SCAN+rVV10. The lowest product also has Si86–Si89 and Si88–Si90 formed, which its energy includes. The lowest product found is another form of Br (on 1 Ti) + H (on 1 Si and 1 Ti).", "r²SCAN+rVV10": -2.46, "rev-vdW-DF2": -2.33, "RPBE": -1.8}, {"member": "bare Co(0001)", "note": "Its path ends as Br (on 3 Co) + H (on 3 Co).", "r²SCAN+rVV10": -2.55, "rev-vdW-DF2": -2.14, "RPBE": -1.48}, {"member": "bare CoSi₂(111), ending in a Si–Co–Si trilayer", "note": "Its path ends as Br (on 1 Co and 1 Si) + H (on 1 Co and 1 Si).", "r²SCAN+rVV10": -1.96, "rev-vdW-DF2": -1.66, "RPBE": -1.15}, {"member": "bare Cu(100)", "note": "Its path ends as Br (on 4 Cu) + H (on 2 Cu). It's to the lowest product found, which is at another bond or site than the path. The path's own is -2.15 eV in r²SCAN+rVV10. The lowest product found is Br (on 4 Cu) + H (on 4 Cu).", "r²SCAN+rVV10": -2.22, "rev-vdW-DF2": -1.75, "RPBE": -1.17}, {"member": "bare Cu(110)", "note": "Its path ends as Br (on 2 Cu) + H (on 3 Cu).", "r²SCAN+rVV10": -2.16, "rev-vdW-DF2": -1.71, "RPBE": -1.18}, {"member": "bare Cu(111)", "note": "Its own record lists a doubt. Its path ends as Br (on 3 Cu) + H (on 3 Cu).", "r²SCAN+rVV10": -1.99, "rev-vdW-DF2": -1.55, "RPBE": -0.92}, {"member": "bare Ir(111)", "note": "Its path ends as Br (on 3 Ir) + H (on 1 Ir). It's to the lowest product found, which is at another bond or site than the path. The path's own is -1.86 eV in r²SCAN+rVV10. The lowest product found is another form of Br (on 3 Ir) + H (on 1 Ir).", "r²SCAN+rVV10": -2.02, "rev-vdW-DF2": -1.7, "RPBE": -0.98}, {"member": "bare Mo(110)", "note": "Its path ends as Br (on 3 Mo) + H (on 3 Mo). It's to the lowest product found, which is at another bond or site than the path. The path's own is -2.90 eV in r²SCAN+rVV10. The lowest product found is another form of Br (on 3 Mo) + H (on 3 Mo).", "r²SCAN+rVV10": -3.35, "rev-vdW-DF2": -3.06, "RPBE": -2.42}, {"member": "bare Nb(110)", "note": "Its path ends as Br (on 4 Nb) + H (on 3 Nb).", "r²SCAN+rVV10": -4.07, "rev-vdW-DF2": -3.63, "RPBE": -3.01}, {"member": "bare Ni(100)", "note": "Its path ends as Br (on 4 Ni) + H (on 4 Ni).", "r²SCAN+rVV10": -2.94, "rev-vdW-DF2": -2.48, "RPBE": -1.78}, {"member": "bare Ni(111)", "note": "Its path ends as Br (on 3 Ni) + H (on 3 Ni).", "r²SCAN+rVV10": -2.47, "rev-vdW-DF2": -2.1, "RPBE": -1.4}, {"member": "bare NiAl(110)", "note": "Its path ends as Br (on 1 Al and 2 Ni) + H (on 1 Al and 1 Ni). It's to the lowest product found, which is at another bond or site than the path. The path's own is -1.65 eV in r²SCAN+rVV10. The lowest product found is Br (on 1 Al and 2 Ni) + H (on 1 Al and 2 Ni).", "r²SCAN+rVV10": -1.84, "rev-vdW-DF2": -1.54, "RPBE": -0.93}, {"member": "bare NiSi(010), in the setting Pnma, whose b is the shortest axis", "note": "Its own record lists a doubt. Its path ends as Br (on 2 Ni and 1 Si) + H (on 1 Si). It's to the lowest product found, which is at another bond or site than the path. The path's own is -1.97 eV in r²SCAN+rVV10. The lowest product found is Br (on 1 Si) + H (on 1 Si).", "r²SCAN+rVV10": -2.36, "rev-vdW-DF2": -2.08, "RPBE": -1.68}, {"member": "bare Pd(111)", "note": "Its own record lists a doubt. Its path ends as Br (on 3 Pd) + H (on 3 Pd). It's to the lowest product found, which is at another bond or site than the path. The path's own is -2.14 eV in r²SCAN+rVV10. The lowest product found is another form of Br (on 3 Pd) + H (on 3 Pd).", "r²SCAN+rVV10": -2.24, "rev-vdW-DF2": -1.94, "RPBE": -1.17}, {"member": "bare Pt(111)", "note": "Its own record lists a doubt. Its path ends as Br (on 3 Pt) + H (on 1 Pt).", "r²SCAN+rVV10": -1.81, "rev-vdW-DF2": -1.43, "RPBE": -0.68}, {"member": "bare Re(0001)", "note": "Its path ends as Br (on 3 Re) + H (on 3 Re). It's to the lowest product found, which is at another bond or site than the path. The path's own is -2.93 eV in r²SCAN+rVV10. The lowest product found is another form of Br (on 3 Re) + H (on 3 Re).", "r²SCAN+rVV10": -2.99, "rev-vdW-DF2": -2.64, "RPBE": -1.98}, {"member": "bare Rh(111)", "note": "Its own record lists a doubt. Its path ends as Br (on 3 Rh) + H (on 3 Rh).", "r²SCAN+rVV10": -2.54, "rev-vdW-DF2": -2.22, "RPBE": -1.47}, {"member": "bare Ru(0001)", "note": "Its path ends as Br (on 3 Ru) + H (on 3 Ru). It's to the lowest product found, which is at another bond or site than the path. The path's own is -2.89 eV in r²SCAN+rVV10. The lowest product found is another form of Br (on 3 Ru) + H (on 3 Ru).", "r²SCAN+rVV10": -2.94, "rev-vdW-DF2": -2.63, "RPBE": -1.91}, {"member": "bare Ru(10-10)", "note": "Its own record lists a doubt. Its path ends as Br (on 2 Ru) + H (on 3 Ru). It's to the lowest product found, which is at another bond or site than the path. The path's own is -2.69 eV in r²SCAN+rVV10. The lowest product found is another form of Br (on 2 Ru) + H (on 3 Ru).", "r²SCAN+rVV10": -2.81, "rev-vdW-DF2": -2.62, "RPBE": -1.99}, {"member": "bare RuAl(110)", "note": "Its own record lists a doubt. Its path ends as Br (on 2 Ru) + H (on 2 Ru).", "r²SCAN+rVV10": -2.66, "rev-vdW-DF2": -2.42, "RPBE": -1.84}, {"member": "bare Ta(110)", "note": "Its path ends as Br (on 3 Ta) + H (on 3 Ta). It's to the lowest product found, which is at another bond or site than the path. The path's own is -4.01 eV in r²SCAN+rVV10. The lowest product found is Br (on 4 Ta) + H (on 3 Ta).", "r²SCAN+rVV10": -4.16, "rev-vdW-DF2": -3.62, "RPBE": -3.04}, {"member": "bare TaC(100)", "note": "Its own record lists a doubt. Its path ends as Br (on 1 Ta) + H (on 1 C). It's to the lowest product found, which is at another bond or site than the path. The path's own is -1.54 eV in r²SCAN+rVV10. The lowest product found is Br (on 1 Ta) + H (on 1 Ta).", "r²SCAN+rVV10": -1.95, "rev-vdW-DF2": -1.67, "RPBE": -1.27}, {"member": "bare Ti(0001)", "note": "Its own record lists a doubt. Its path ends as Br (on 3 Ti) + H (on 3 Ti). It's to the lowest product found, which is at another bond or site than the path. The path's own is -3.79 eV in r²SCAN+rVV10. The lowest product found is another form of Br (on 3 Ti) + H (on 3 Ti).", "r²SCAN+rVV10": -4.22, "rev-vdW-DF2": -4.05, "RPBE": -3.42}, {"member": "bare TiC(100)", "note": "Its path ends as Br (on 1 Ti) + H (on 1 C).", "r²SCAN+rVV10": -1.41, "rev-vdW-DF2": -1.22, "RPBE": -0.74}, {"member": "bare TiN(111), ending in Ti", "note": "Its own record lists a doubt. Its path ends as Br (on 3 Ti) + H (on 3 Ti). It's to the lowest product found, which is at another bond or site than the path. The path's own is -4.05 eV in r²SCAN+rVV10. The lowest product found is another form of Br (on 3 Ti) + H (on 3 Ti).", "r²SCAN+rVV10": -4.61, "rev-vdW-DF2": -4.52, "RPBE": -3.73}, {"member": "bare W(110)", "note": "Its path ends as Br (on 3 W) + H (on 3 W).", "r²SCAN+rVV10": -3.29, "rev-vdW-DF2": -2.91, "RPBE": -2.28}, {"member": "bare WC(0001), ending in W", "note": "Its path ends as Br (on 3 W) + H (on 3 W). It's to the lowest product found, which is at another bond or site than the path. The path's own is -3.70 eV in r²SCAN+rVV10. The lowest product found is another form of Br (on 3 W) + H (on 3 W).", "r²SCAN+rVV10": -3.82, "rev-vdW-DF2": -3.46, "RPBE": -2.71}, {"member": "bare θ-TaN(0001), ending in Ta", "note": "Its own record lists a doubt. Its path ends as Br (on 3 Ta) + H (on 3 Ta). It's to the lowest product found, which is at another bond or site than the path. The path's own is -4.31 eV in r²SCAN+rVV10. The lowest product found is another form of Br (on 3 Ta) + H (on 3 Ta).", "r²SCAN+rVV10": -4.63, "rev-vdW-DF2": -4.16, "RPBE": -3.46}], "agreement": {"margin": 0.03, "rev-vdW-DF2 against r²SCAN+rVV10": {"on_each_member's_sign": {"agree": 31, "disagree": 0}, "on_each_pair's_order": {"agree": 442, "disagree": 5, "too_close_to_tell": 18}, "mean_difference": 0.32, "mean_absolute_difference_as_percent_of_the_mean_size": 12.1, "mean_absolute_difference_in_changes_between_members_as_percent_of_their_mean_size": 11.8}, "RPBE against r²SCAN+rVV10": {"on_each_member's_sign": {"agree": 30, "disagree": 1}, "on_each_pair's_order": {"agree": 429, "disagree": 17, "too_close_to_tell": 19}, "mean_difference": 0.947, "mean_absolute_difference_as_percent_of_the_mean_size": 35.9, "mean_absolute_difference_in_changes_between_members_as_percent_of_their_mean_size": 16.9}}}]}